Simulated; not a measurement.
{"formula": "ZrCu4Zn8", "space_group": "I4/mmm", "property": "plasma frequency and Fermi velocity", "method": {"name": "r²SCAN", "program": "The DFT code and BoltzTraP2 26.3.1", "known_error": "In our tests on 28 metals, its plasma frequencies missed the measured ones by 13% in the median and were mostly too high, most of all in the magnets Fe and FeSn, at 1.7 and 2.6 times the measured."}, "notes": ["BoltzTraP2 interpolated the bands from 780 irreducible k-points. The sums over the Fermi surface are at 300 K, without spin–orbit coupling. The plasma frequency is Drude's, unscreened. All electrons are taken to have one mean free path λ, which isn't calculated. Correlations that make electrons heavier are left out."], "structure": {"cell": {"a": 8.563, "c": 4.86}, "sites": [["Zr", "2a", 0, 0, 0], ["Cu", "8f", 0.25, 0.25, 0.25], ["Zn", "8i", 0.3459, 0, 0], ["Zn", "8j", 0.2853, 0.5, 0]], "relaxed_in": "r²SCAN", "starting_structure": "a calculated one from the Alexandria database"}, "values": {"plasma_frequency_eV": 4.44, "rms_fermi_velocity_1e5_m_per_s": 5.63, "resistivity_times_mean_free_path_1e-16_ohm_m2": 15.0, "lowest_plasma_frequency_eV": 4.17, "highest_plasma_frequency_eV": 4.94, "resistivity_times_mean_free_path_along_best_axis_1e-16_ohm_m2": 13.0, "resistivity_times_mean_free_path_along_worst_axis_1e-16_ohm_m2": 16.3}, "ground_state": {"method": "r²SCAN", "program": "dft", "energy_above_hull_meV_per_atom": 0, "magnetic_order": "none"}, "notes_on_the_results": {"notes": ["The plasma frequency is 4.17 eV in the ab plane and 4.94 along c, with a root mean square of 4.44. On their own k-mesh, these sums have 0.33 states per eV and atom at the Fermi level.", "The resistivity times λ is 16.3 × 10⁻¹⁶ Ω m² in the ab plane and 13.0 along c, with a harmonic mean of 15.0."]}, "run_times": {"this_property": ["r²SCAN single point with band energies (13 atoms, 256 k-points, bands at 60 k-points): 23 s on 4 vCPUs (AMD EPYC).", "r²SCAN single point with band energies, 6 runs (13 atoms, 256 k-points): from 15 s (bands at 120 k-points) to 28 s (bands at 780 k-points) on 16 vCPUs (AMD EPYC), summing to 2.1 min.", "BoltzTraP2, band interpolation and Boltzmann transport, 4 runs (13 atoms, 7 bands): from 5 s (60 irreducible k-points) to 12 s (780 irreducible k-points) on 4 vCPUs (AMD EPYC), summing to 30 s.", "Together these used 37 vCPU-minutes."]}}